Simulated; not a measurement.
{"formula": "C18H16ClN2OP", "space_group": "P-1", "property": "spin–orbit splittings at the band edges", "method": {"name": "r²SCAN with spin–orbit coupling", "program": "dft", "known_error": "In our tests on 11 semiconductors with no atom heavier than tellurium, r²SCAN's split-off energies were typically 5% under the measured ones (in Carrier and Wei, arXiv:cond-mat/0403409), while its gaps are usually too narrow, and its spin splittings have had only one test against measurement (Sakano et al., arXiv:1205.3005)."}, "notes": ["The bands, and so the gap, were made self-consistent with spin–orbit coupling, with no atom moved.", "The crystal has an inversion, which with time reversal keeps every level twofold, so no band's spins are split.", "Coordinates of k are in the reciprocal axes of the conventional cell.", "The remaining notes are on the crystal's structure and ground state.", "In a crystal of molecules, the gap in r²SCAN+rVV10 was typically 35 to 45% narrower than by G₀W₀ in our tests."], "structure": {"cell": {"a": 8.351, "b": 8.977, "c": 12.208, "alpha": 105.65, "beta": 101, "gamma": 107.52}, "sites": [["C", "2i", 0.0261, 0.1636, 0.2033], ["C", "2i", 0.0112, 0.2042, 0.015], ["C", "2i", 0.0707, 0.8314, 0.9009], ["C", "2i", 0.1503, 0.2431, 0.7328], ["C", "2i", 0.2045, 0.1941, 0.2241], ["C", "2i", 0.1892, 0.2341, 0.0348], ["C", "2i", 0.1879, 0.1669, 0.631], ["C", "2i", 0.224, 0.6917, 0.3522], ["C", "2i", 0.2268, 0.6162, 0.2371], ["C", "2i", 0.2392, 0.4129, 0.7952], ["C", "2i", 0.2867, 0.2299, 0.1398], ["C", "2i", 0.3028, 0.8626, 0.4053], ["C", "2i", 0.3149, 0.7144, 0.182], ["C", "2i", 0.3127, 0.2602, 0.5899], ["C", "2i", 0.3662, 0.5067, 0.7554], ["C", "2i", 0.3982, 0.888, 0.2442], ["C", "2i", 0.4017, 0.4299, 0.652], ["C", "2i", 0.4161, 0.8361, 0.748], ["H", "2i", 0.065, 0.7927, 0.0663], ["H", "2i", 0.037, 0.8646, 0.7309], ["H", "2i", 0.0513, 0.1701, 0.7635], ["H", "2i", 0.1197, 0.0338, 0.5835], ["H", "2i", 0.2098, 0.8547, 0.9182], ["H", "2i", 0.1623, 0.4827, 0.193], ["H", "2i", 0.2117, 0.474, 0.875], ["H", "2i", 0.2776, 0.1866, 0.3047], ["H", "2i", 0.2539, 0.2587, 0.9691], ["H", "2i", 0.3009, 0.9238, 0.4945], ["H", "2i", 0.3246, 0.662, 0.0936], ["H", "2i", 0.2727, 0.7966, 0.7278], ["H", "2i", 0.3439, 0.2001, 0.5114], ["H", "2i", 0.4431, 0.7974, 0.6629], ["H", "2i", 0.4979, 0.4987, 0.3787], ["H", "2i", 0.4975, 0.93, 0.1103], ["P", "2i", 0.483, 0.7252, 0.8416], ["O", "2i", 0.4459, 0.7723, 0.9586], ["N", "2i", 0.387, 0.96, 0.3525], ["N", "2i", 0.4936, 0.9868, 0.1937], ["Cl", "2i", 0.1245, 0.5729, 0.429]], "relaxed_in": "r²SCAN+rVV10", "starting_structure": "a measured one from the Crystallography Open Database"}, "values": {"r²SCAN_gap_without_the_coupling_eV": 2.93, "r²SCAN_gap_with_the_coupling_eV": 2.93, "valence_top_at": "zone-boundary point k = (0, 0, 0.5)", "conduction_bottom_at": "near k = (0.25, −0.24, 0.26)", "valence_spin_splitting_meV": 0, "valence_spin_splitting_coefficient_α_eV_Å": 0, "conduction_spin_splitting_meV": 0, "conduction_spin_splitting_coefficient_α_eV_Å": 0}, "ground_state": {"method": "r²SCAN+rVV10", "program": "dft", "energy_above_hull_meV_per_atom": 225, "magnetic_order": "none"}, "notes_on_the_results": {"notes": ["Without the coupling, neither edge is a threefold level that lies clear of the other bands, so no split-off energy is given.", "The remaining notes are on the crystal's structure and ground state.", "Its volume ends 7% smaller than in the measured structure from which it began. The calculation leaves out thermal and zero-point expansion."]}, "run_times": {"this_property": ["r²SCAN single point, 2 runs (78 atoms): 11 s (18 k-points) and 47 s (60 k-points) on 16 vCPUs (Intel Xeon).", "r²SCAN single point with band energies, 2 runs (78 atoms, 18 k-points): 61 s (bands at 46 k-points) and 1.8 min (bands at 96 k-points) on 16 vCPUs (Intel Xeon).", "r²SCAN+SOC single point with band energies (78 atoms, 18 k-points, with a search for the band edges over many further k-points): 50 s on 16 vCPUs (Intel Xeon).", "Together these used 74 vCPU-minutes."]}}